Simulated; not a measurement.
{"series": "Ions by the loss of Br from CClₙBrI, in the gas", "what_changes": "the number of Cl ligands, n", "about": "These values are gathered from the members' own records, and the series may have further members that aren't given here. A pair of members is compared in the methods that have both. The methods disagree on it if two put it in opposite orders, each by more than any stated margin, and it's otherwise too close to tell if one is within that margin. Signs are counted likewise. A percentage is null where the mean size is within the margin. Agreement between methods doesn't show that they're right.", "quantities": [{"quantity": "the threshold at 0 K of dissociative attachment, with the electron on what is lost, in eV", "methods_and_checks": ["A threshold is the least energy that an electron has to bring for the parts at rest, with no barrier or resonance calculated, and a negative one means that the step gives out energy. Single points in PySCF, in a triple-zeta basis with diffuse functions (quadruple zeta for CCSD(T)), on ωB97X-D3(BJ) structures, with a shared spin–orbit shift and, unless the value is vertical, zero-point energy. A member may never have been made. Each ion has the lowest form that any start reached. Other isomers weren't searched for, and may lie lower. Thresholds of attachment aren't checked against measurements."], "members": [{"member": "e⁻ + CBrI → CI + Br⁻", "ωB97M-V": -0.55, "PBE0-D3(BJ)": -0.48, "r²SCAN-D4": -0.53, "B2GP-PLYP-D3(BJ)": -0.55, "CCSD(T)": -0.6}, {"member": "e⁻ + CClBrI → CClI + Br⁻", "ωB97M-V": -0.93, "PBE0-D3(BJ)": -0.68, "r²SCAN-D4": -0.81, "B2GP-PLYP-D3(BJ)": -0.82, "CCSD(T)": -1.0}, {"member": "e⁻ + CCl2BrI → CCl2I + Br⁻", "ωB97M-V": -1.06, "PBE0-D3(BJ)": -1.14, "r²SCAN-D4": -1.28, "B2GP-PLYP-D3(BJ)": -1.04, "CCSD(T)": -1.04}], "agreement": {"margin": 0.05, "all methods": {"on_each_member's_sign": {"agree": 3, "disagree": 0}, "on_each_pair's_order": {"agree": 2, "disagree": 0, "too_close_to_tell": 1}}, "PBE0-D3(BJ) against ωB97M-V": {"on_each_member's_sign": {"agree": 3, "disagree": 0}, "on_each_pair's_order": {"agree": 3, "disagree": 0}, "mean_difference": 0.08, "mean_absolute_difference_as_percent_of_the_mean_size": 15.7, "mean_absolute_difference_in_changes_between_members_as_percent_of_their_mean_size": 64.7}, "r²SCAN-D4 against ωB97M-V": {"on_each_member's_sign": {"agree": 3, "disagree": 0}, "on_each_pair's_order": {"agree": 3, "disagree": 0}, "mean_difference": -0.0267, "mean_absolute_difference_as_percent_of_the_mean_size": 14.2, "mean_absolute_difference_in_changes_between_members_as_percent_of_their_mean_size": 66.7}, "B2GP-PLYP-D3(BJ) against ωB97M-V": {"on_each_member's_sign": {"agree": 3, "disagree": 0}, "on_each_pair's_order": {"agree": 3, "disagree": 0}, "mean_difference": 0.0433, "mean_absolute_difference_as_percent_of_the_mean_size": 5.1, "mean_absolute_difference_in_changes_between_members_as_percent_of_their_mean_size": 21.6}, "CCSD(T) against ωB97M-V": {"on_each_member's_sign": {"agree": 3, "disagree": 0}, "on_each_pair's_order": {"agree": 2, "disagree": 0, "too_close_to_tell": 1}, "mean_difference": -0.0333, "mean_absolute_difference_as_percent_of_the_mean_size": 5.5, "mean_absolute_difference_in_changes_between_members_as_percent_of_their_mean_size": 17.6}}}, {"quantity": "the threshold at 0 K of dissociative ionisation, in eV", "methods_and_checks": ["A threshold is the least energy that an electron has to bring for the parts at rest, with no barrier or resonance calculated, and a negative one means that the step gives out energy. Single points in PySCF, in a triple-zeta basis with diffuse functions (quadruple zeta for CCSD(T)), on ωB97X-D3(BJ) structures, with a shared spin–orbit shift and, unless the value is vertical, zero-point energy. A member may never have been made. Each ion has the lowest form that any start reached. Other isomers weren't searched for, and may lie lower. The check that follows covers only the members that are marked as within it. On 16 measured thresholds of dissociative ionisation (of halomethanes, three hydrides and three carbonyls), ωB97M-V is off by a mean of 0.25 eV (2.1%), which passes the limit of 3% that was set beforehand, as do its trends."], "members": [{"member": "e⁻ + CBrI → CI⁺ + Br + 2 e⁻", "note": "It's within the check.", "ωB97M-V": 11.23, "PBE0-D3(BJ)": 11.51, "r²SCAN-D4": 11.52, "B2GP-PLYP-D3(BJ)": 11.15, "CCSD(T)": 11.05}, {"member": "e⁻ + CClBrI → CClI⁺ + Br + 2 e⁻", "ωB97M-V": 10.9, "PBE0-D3(BJ)": 10.99, "r²SCAN-D4": 10.89, "B2GP-PLYP-D3(BJ)": 10.85, "CCSD(T)": 10.87}, {"member": "e⁻ + CCl2BrI → CCl2I⁺ + Br + 2 e⁻", "note": "It's within the check.", "ωB97M-V": 9.96, "PBE0-D3(BJ)": 9.95, "r²SCAN-D4": 9.84, "B2GP-PLYP-D3(BJ)": 9.94, "CCSD(T)": 10.04}], "agreement": {"margin": 0.05, "all methods": {"on_each_member's_sign": {"agree": 3, "disagree": 0}, "on_each_pair's_order": {"agree": 3, "disagree": 0}}, "PBE0-D3(BJ) against ωB97M-V": {"on_each_member's_sign": {"agree": 3, "disagree": 0}, "on_each_pair's_order": {"agree": 3, "disagree": 0}, "mean_difference": 0.12, "mean_absolute_difference_as_percent_of_the_mean_size": 1.2, "mean_absolute_difference_in_changes_between_members_as_percent_of_their_mean_size": 22.8}, "r²SCAN-D4 against ωB97M-V": {"on_each_member's_sign": {"agree": 3, "disagree": 0}, "on_each_pair's_order": {"agree": 3, "disagree": 0}, "mean_difference": 0.0533, "mean_absolute_difference_as_percent_of_the_mean_size": 1.3, "mean_absolute_difference_in_changes_between_members_as_percent_of_their_mean_size": 32.3}, "B2GP-PLYP-D3(BJ) against ωB97M-V": {"on_each_member's_sign": {"agree": 3, "disagree": 0}, "on_each_pair's_order": {"agree": 3, "disagree": 0}, "mean_difference": -0.05, "mean_absolute_difference_as_percent_of_the_mean_size": 0.5, "mean_absolute_difference_in_changes_between_members_as_percent_of_their_mean_size": 4.7}, "CCSD(T) against ωB97M-V": {"on_each_member's_sign": {"agree": 3, "disagree": 0}, "on_each_pair's_order": {"agree": 3, "disagree": 0}, "mean_difference": -0.0433, "mean_absolute_difference_as_percent_of_the_mean_size": 0.9, "mean_absolute_difference_in_changes_between_members_as_percent_of_their_mean_size": 20.5}}}, {"quantity": "the threshold at 0 K of dissociative attachment, with the electron on what remains, in eV", "methods_and_checks": ["A threshold is the least energy that an electron has to bring for the parts at rest, with no barrier or resonance calculated, and a negative one means that the step gives out energy. Single points in PySCF, in a triple-zeta basis with diffuse functions (quadruple zeta for CCSD(T)), on ωB97X-D3(BJ) structures, with a shared spin–orbit shift and, unless the value is vertical, zero-point energy. A member may never have been made. Each ion has the lowest form that any start reached. Other isomers weren't searched for, and may lie lower. Thresholds of attachment aren't checked against measurements."], "members": [{"member": "e⁻ + CBrI → CI⁻ + Br", "ωB97M-V": 0.92, "PBE0-D3(BJ)": 0.98, "r²SCAN-D4": 0.93, "B2GP-PLYP-D3(BJ)": 0.96, "CCSD(T)": 0.97}, {"member": "e⁻ + CClBrI → CClI⁻ + Br", "ωB97M-V": 0.38, "PBE0-D3(BJ)": 0.53, "r²SCAN-D4": 0.4, "B2GP-PLYP-D3(BJ)": 0.45, "CCSD(T)": 0.34}, {"member": "e⁻ + CCl2BrI → CCl2I⁻ + Br", "ωB97M-V": 0.03, "PBE0-D3(BJ)": 0.1, "r²SCAN-D4": -0.06, "B2GP-PLYP-D3(BJ)": 0.09, "CCSD(T)": -0.01}], "agreement": {"margin": 0.05, "all methods": {"on_each_member's_sign": {"agree": 2, "disagree": 1}, "on_each_pair's_order": {"agree": 3, "disagree": 0}}, "PBE0-D3(BJ) against ωB97M-V": {"on_each_member's_sign": {"agree": 2, "disagree": 0, "too_close_to_tell": 1}, "on_each_pair's_order": {"agree": 3, "disagree": 0}, "mean_difference": 0.0933, "mean_absolute_difference_as_percent_of_the_mean_size": 21.1, "mean_absolute_difference_in_changes_between_members_as_percent_of_their_mean_size": 10.1}, "r²SCAN-D4 against ωB97M-V": {"on_each_member's_sign": {"agree": 2, "disagree": 0, "too_close_to_tell": 1}, "on_each_pair's_order": {"agree": 3, "disagree": 0}, "mean_difference": -0.02, "mean_absolute_difference_as_percent_of_the_mean_size": 9.0, "mean_absolute_difference_in_changes_between_members_as_percent_of_their_mean_size": 12.4}, "B2GP-PLYP-D3(BJ) against ωB97M-V": {"on_each_member's_sign": {"agree": 2, "disagree": 0, "too_close_to_tell": 1}, "on_each_pair's_order": {"agree": 3, "disagree": 0}, "mean_difference": 0.0567, "mean_absolute_difference_as_percent_of_the_mean_size": 12.8, "mean_absolute_difference_in_changes_between_members_as_percent_of_their_mean_size": 3.4}, "CCSD(T) against ωB97M-V": {"on_each_member's_sign": {"agree": 2, "disagree": 0, "too_close_to_tell": 1}, "on_each_pair's_order": {"agree": 3, "disagree": 0}, "mean_difference": -0.01, "mean_absolute_difference_as_percent_of_the_mean_size": 9.8, "mean_absolute_difference_in_changes_between_members_as_percent_of_their_mean_size": 10.1}}}]}